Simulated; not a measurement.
{"material": "MnSi on 6H-SiC(0001)", "family": "contacts to silicon carbide", "design": {"semiconductor": "6H-SiC", "face": "(0001)", "contact": "MnSi"}, "method": "Our DFT code. The contact is strained by up to 7% to fit the semiconductor's face, in up to eight orientations. For each, the learned potential PET-MAD searches where the two crystals end and how their outer atoms lie. Cells are ranked by its interface energy plus its energy for straining 1 nm of the contact. The lowest four, of those within 0.4 J/m² of the lowest, are relaxed in r²SCAN with PAW at 480 eV. Each alternates semiconductor and contact, with no vacuum and two interfaces, which are searched separately. Unless the face is polar, its barrier is the mean of the two. The electrostatic potential in the semiconductor's middle places the bulk's HSE06 band edges against r²SCAN's Fermi level, and the result is the mean over the cells. A cell's k-mesh is shifted to leave out the zone's centre and its other high-symmetry points, so that r²SCAN's narrow gap holds the Fermi level back less. VASP supplied the edges' small steps from the k-mesh to the true extrema, and the valence edge's rise by spin–orbit coupling.", "check_against_measurements": {"summary": "This method failed its comparison with measurements on such contacts. Against 8 published barriers of cleanly laid or reacted contacts on bare 6H-SiC, it was 0.39 eV off (root mean square), and 0.18 eV too high on average. Seven more, on oxygen-covered 3C-SiC, were 0.71 eV too low. Over all 15, the difference between two contacts was 0.51 eV off, which is worse than the 0.41 eV of predicting none, and had the right sign in only 12 of 23 pairs that differ by 0.2 eV or more. Most compounds, and interface energies, are unchecked. The calculated gaps are 0.11 to 0.14 eV under the measured ones in Hara's thesis (Kyoto University). So these values are this method's, and aren't known to be a real contact's.", "properties": {}}, "no_result": "1 of its 1 cells gave no result, as their electrons didn't reach self-consistency, their distances or energies were impossible, or their runs were lost.", "run_times": ["structure search with the learned potential PET-MAD (109 atoms): 625 s on 16 vCPUs (AMD EPYC)."]}